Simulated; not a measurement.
{"film": "amorphous ZrO₂", "guest": "Sb", "charge": "+3", "method": "Plane-wave PAW DFT in our DFT code, at Γ, in fixed periodic cells with one added atom of the guest. Many starts were proposed by a learned potential, and r²SCAN found every structure here, with a cutoff of 330 eV, coarse grids and a held total spin. Energies are single points at those structures, with a free spin and the program's search for lower electronic states, in r²SCAN, r²SCAN+rVV10 and PBEsol at 570 eV, and in HSE06 and DD-PBE0 at 510 eV. (The cutoffs are smooth, and the program's warnings quote their upper ends, 10% higher.) Another method may prefer another site, spin or path than r²SCAN's. DD-PBE0 is PBE0 with 1/ε∞ of exact exchange, here 0.22. A full shell with a wide gap was tested for a magnetic state only in r²SCAN. There is no spin–orbit coupling, and no thermal or zero-point term. A cell's highest filled and lowest empty Kohn–Sham levels are given where they lie at the guest, shifted for its images, which can put them outside the gap.", "cells": "The film is modelled by 6 periodic cells, with no surface, which were chosen from 12 for a low energy and a wide gap. First the learned potential PET-MAD-S 1.6 quenched them from the melt at a median rate of about 70 K/ps, with springs to keep hot anions from pairing. r²SCAN, in an earlier build of our DFT code, then aged each by keeping whichever of over 100 local disturbances lowered it, and r²SCAN+rVV10 relaxed it to zero stress. This record uses 3 of them.", "check_against_measurements": "This film and charge haven't been checked. In the method's main check, which it missed, singly charged ions' barriers in SiO₂ and As₂Se₃ were about a quarter too low. Six looser comparisons were from 56% too low to 31% too high, and four disputed or doubtful measurements were missed by factors of 2 to 9.", "known_errors": "Cells' barriers scatter by a median 21% of their mean. A missed chain leaves a barrier too high, and a missed site too low. Searched twice as hard from another seed, 11 barriers under 2.8 eV moved by a mean of 7% (37% at worst). Higher ones are usually too high: 11 moved by a mean of 12% (39% at worst), mostly downwards. The RPA, at r²SCAN's structures, differed from 113 full shells' barriers by a mean of 4%, and VASP's r²SCAN from 14 barriers by 1%. In cells four times as large, 9 barriers at charge +1 moved by a mean of 1.4%, and 3 other saddles weren't found again. Real films have rarer and deeper traps, and other defects, than a few small cells do.", "film_alone": {"atoms_in_a_cell": {"O": 72, "Zr": 36}, "density_g_per_cm3": 5.51, "r²SCAN_permittivity_at_Γ_as_a_median_of_three_cells": {"static": 21.48, "optical": 4.61}, "gap_at_Γ_eV": {"r²SCAN": 4.1, "r²SCAN+rVV10": 4.09, "PBEsol": 3.59, "HSE06": 5.17, "DD-PBE0": 5.66}}, "definitions": "A cell's barrier is the highest top on the lowest chain of hops found that takes the guest from its lowest site to a site at least 10 Å away, and counts from the lowest site. The search, in r²SCAN, pulled the guest from the low sites in many directions, ran elastic bands between some of them, converged the saddles that mattered, and relaxed to both sides of each. The other methods were run only at the first site and r²SCAN's one or two highest tops, so they can miss their own highest. It's that atom's own barrier, with no field and no other defect. The charge is the whole cell's, and the barrier has no correction for its images. The film's strain energy is that of its atoms as they stand, with the guest taken away, over the untouched film. Its lasting change compares the last site with the first, each emptied and relaxed. Two of the film's atoms count as bonded up to 0.33 Å over their covalent radii's sum, unless both are Si, Ge, B or P and they share two or more N, O or C neighbours. A bond is listed as broken or made only if their distance also changes by over 0.5 Å, and a metal's contacts with metals, Si or Ge aren't listed.", "this_charge's_mean_energy_over_the_stablest_at_mid-gap_eV": {"r²SCAN": 0.0, "HSE06": 0.0}, "mean_barrier_eV": {"r²SCAN": 4.57, "r²SCAN+rVV10": 4.57, "PBEsol": 4.11, "HSE06": 4.57, "DD-PBE0": 4.56}, "methods_spread_percent_of_r²SCAN's": 10, "methods_agree_on_the_cells'_order": true, "rates": {"about": "log₁₀ of the rate a second of such a move, from each method's mean barrier, with an assumed prefactor of 10¹³ a second, no field, and the film and the charge unchanged. An error of 0.2 eV is 1.5 powers of ten at 400 °C.", "100 °C": {"r²SCAN": -48.7, "r²SCAN+rVV10": -48.7, "PBEsol": -42.5, "HSE06": -48.7, "DD-PBE0": -48.6, "r²SCAN's_slowest_and_fastest_cells": [-65.5, -37.4]}, "400 °C": {"r²SCAN": -21.2, "r²SCAN+rVV10": -21.2, "PBEsol": -17.8, "HSE06": -21.2, "DD-PBE0": -21.1, "r²SCAN's_slowest_and_fastest_cells": [-30.5, -14.9]}}, "by_cell": {"cell 1": {"search": "5 paths that a learned potential proposed, 220 pulls and 18 bands met 86 sites and 26 converged saddles, in 8,953 force calls, of which the last 5,353 gained little or nothing.", "barrier_eV": {"r²SCAN": 3.73, "r²SCAN+rVV10": 3.71, "PBEsol": 3.41, "HSE06": 3.89, "DD-PBE0": 3.85}, "r²SCAN": {"lowest_site": {"film's_bonds_changed": {"broken": {"Zr–O": 1}}, "neighbours_Å": "O 1.99, O 2.03, O 2.10, O 2.22, Zr 3.08", "guest's_Bader_charge_e": 1.96, "cell's_moment_μB": 0, "film's_strain_energy_eV": 4.08, "atoms_within_3.6_Å_of_the_guest_xyz": "O -0.64 1.79 -0.58; O -1.33 -1.53 0.16; O -0.34 -0.27 -2.05; O -1.26 0.58 1.74; O 1.74 -1.54 1.33; O 2.21 1.08 1.53; O 2.40 1.48 -1.11; Zr 3.05 -0.35 0.23; O 0.78 -2.74 -1.42; Zr 0.19 -3.25 0.55; Zr -2.38 0.44 -2.25; O -3.11 1.17 -0.39; Zr -1.92 2.61 0.86; Zr -2.30 -1.30 2.11; O 2.78 -0.99 -1.68; Zr 0.98 3.16 -1.04; Zr 1.81 0.49 -2.92"}, "highest_top": {"distance_from_the_lowest_site_Å": 3.6, "film's_bonds_changed_since_then": {"broken": {"Zr–O": 3}, "made": {"Zr–O": 3}}, "neighbours_Å": "O 2.04, O 2.05, O 2.18, O 2.31, O 2.47, O 2.49", "guest's_Bader_charge_e": 1.91, "cell's_moment_μB": 0, "highest_filled_level": {"over_the_film's_valence_edge_eV": 0.23, "share_on_the_guest": 0.25}, "film's_strain_energy_eV": 5.62, "atoms_within_3.6_Å_of_the_guest_xyz": "O 1.28 0.62 1.47; O 1.49 0.72 -1.21; O -1.00 0.97 -1.68; O -2.16 0.03 0.80; O 1.71 -1.76 -0.28; O -0.56 2.30 0.76; O 0.17 -2.12 1.97; Zr 2.90 -0.14 0.50; Zr -2.57 -0.60 -1.30; O -2.12 -2.32 -0.13; Zr 1.01 2.84 -0.92; Zr -1.86 -1.77 1.87; Zr 0.30 -0.04 -3.18; O -0.99 -0.16 3.15; Zr -2.06 1.64 2.06; O -1.33 -1.28 -2.80; Zr 1.05 -0.55 3.19"}, "hops": [{"top_eV": 2.44, "neighbours_at_the_top_Å": "O 1.98, O 2.05, O 2.27, O 2.44, O 2.49, Zr 3.13", "next_site_eV": 1.82, "neighbours_there_Å": "O 1.96, O 2.00, O 2.09, O 2.51, O 2.58, O 2.62, Zr 2.90", "guest_moves_Å": 2.7, "film's_largest_move_Å": 0.7, "lesser_sites_passed": 1}, {"top_eV": 3.73, "neighbours_at_the_top_Å": "O 2.04, O 2.05, O 2.18, O 2.31, O 2.47, O 2.49", "next_site_eV": 3.06, "neighbours_there_Å": "O 1.96, O 1.99, O 2.07, O 2.29, O 2.51", "guest_moves_Å": 1.7, "film's_largest_move_Å": 1.5}, {"top_eV": 3.5, "neighbours_at_the_top_Å": "O 1.93, O 1.99, O 2.02, O 2.39, Zr 3.20", "next_site_eV": 1.7, "neighbours_there_Å": "O 2.00, O 2.05, O 2.15, O 2.21, O 2.59", "guest_moves_Å": 1.8, "film's_largest_move_Å": 1.5, "lesser_sites_passed": 1}, {"top_eV": 3.69, "neighbours_at_the_top_Å": "O 1.88, O 2.00, O 2.06, O 2.35, O 2.59, Zr 2.81", "next_site_eV": 2.18, "neighbours_there_Å": "O 1.94, O 1.98, O 2.01, O 2.02, Zr 2.80", "guest_moves_Å": 2.4, "film's_largest_move_Å": 1.8}, {"top_eV": 3.26, "neighbours_at_the_top_Å": "O 2.02, O 2.14, O 2.15, O 2.16, O 2.35", "next_site_eV": 2.67, "neighbours_there_Å": "O 1.98, O 2.02, O 2.03, O 2.30, Zr 3.00", "guest_moves_Å": 1.1, "film's_largest_move_Å": 1.5, "lesser_sites_passed": 2}, {"top_eV": 3.21, "top_is": "the highest point of a pull or a band, as no saddle converged", "neighbours_at_the_top_Å": "O 2.05, O 2.12, O 2.12, O 2.13, O 2.46", "next_site_eV": 2.31, "neighbours_there_Å": "O 1.99, O 2.04, O 2.15, O 2.41", "guest_moves_Å": 3.5, "film's_largest_move_Å": 1.6, "lesser_sites_passed": 1}], "film's_bonds_changed_at_the_end": {"broken": {"Zr–O": 1}, "made": {"Zr–O": 1}}, "lasting_change_in_the_film_eV": 0.0}}, "cell 2": {"search": "11 paths that a learned potential proposed, 470 pulls and 16 bands met 316 sites and 58 converged saddles, in 26,579 force calls, of which the last 4,863 gained little or nothing. It had gone on from a lower site that was found after it first ended.", "barrier_eV": {"r²SCAN": 5.81, "r²SCAN+rVV10": 5.83, "PBEsol": 5.2, "HSE06": 5.68, "DD-PBE0": 5.7}, "r²SCAN": {"lowest_site": {"film's_bonds_changed": {"broken": {"Zr–O": 10}, "made": {"Zr–O": 11}}, "neighbours_Å": "O 2.04, O 2.08, O 2.11, O 2.17", "guest's_Bader_charge_e": 1.99, "cell's_moment_μB": 0, "film's_strain_energy_eV": 4.62, "atoms_within_3.6_Å_of_the_guest_xyz": "O 0.76 1.75 -0.72; O 0.08 -0.26 2.06; O -1.37 1.52 0.51; O 2.11 0.07 0.51; O -1.93 -2.18 -1.16; O -1.41 0.55 -2.83; Zr 1.73 0.79 2.61; Zr -0.83 3.09 -0.80; O -2.76 -0.68 1.81; Zr 2.87 1.72 -0.65; O 1.53 0.47 -3.03"}, "highest_top": {"distance_from_the_lowest_site_Å": 6.6, "film's_bonds_changed_since_then": {"broken": {"Zr–O": 15}, "made": {"Zr–O": 15}}, "neighbours_Å": "O 1.95, O 2.02, O 2.03, O 2.53", "guest's_Bader_charge_e": 1.91, "cell's_moment_μB": 0, "film's_strain_energy_eV": 9.32, "atoms_within_3.6_Å_of_the_guest_xyz": "O 1.48 -0.86 -0.93; O -0.81 0.01 -1.85; O -0.63 -1.89 0.38; O -2.51 -0.27 0.20; O -0.85 2.61 -0.52; Zr -2.44 1.65 0.59; O 1.62 -1.87 1.89; Zr 0.68 -1.11 -2.99; O -1.24 2.49 1.88; Zr 1.13 -3.16 0.35; Zr -2.70 -1.46 -1.46; O -1.54 -0.62 2.97; Zr 3.36 0.10 -0.98; Zr -2.47 -1.87 1.69; Zr 0.59 -0.99 3.34"}, "hops": [{"top_eV": 3.6, "neighbours_at_the_top_Å": "O 2.04, O 2.06, O 2.37, O 2.39, O 2.54, O 2.64", "next_site_eV": 2.45, "neighbours_there_Å": "O 1.99, O 2.01, O 2.12, O 2.44, O 2.56", "guest_moves_Å": 1.8, "film's_largest_move_Å": 1.5, "lesser_sites_passed": 2}, {"top_eV": 5.81, "neighbours_at_the_top_Å": "O 1.93, O 2.09, O 2.13, O 2.61, O 2.64", "next_site_eV": 4.82, "neighbours_there_Å": "O 1.93, O 1.96, O 2.04, O 2.25", "guest_moves_Å": 3.4, "film's_largest_move_Å": 0.8, "lesser_sites_passed": 3}, {"top_eV": 5.29, "top_is": "the highest point of a pull or a band, as no saddle converged", "neighbours_at_the_top_Å": "O 1.95, O 2.13, O 2.17, O 2.18, O 2.43", "next_site_eV": 4.1, "neighbours_there_Å": "O 1.97, O 1.98, O 2.13, O 2.20, Zr 2.90", "guest_moves_Å": 1.9, "film's_largest_move_Å": 1.8, "lesser_sites_passed": 2}, {"top_eV": 5.81, "neighbours_at_the_top_Å": "O 1.95, O 2.02, O 2.03, O 2.53", "next_site_eV": 2.27, "neighbours_there_Å": "O 2.11, O 2.15, O 2.17, O 2.19, O 2.20", "guest_moves_Å": 2.4, "film's_largest_move_Å": 2.7, "lesser_sites_passed": 2}, {"top_eV": 5.47, "neighbours_at_the_top_Å": "O 1.94, O 2.02, O 2.05, Zr 3.08", "next_site_eV": 4.39, "neighbours_there_Å": "O 1.96, O 1.98, O 2.00, Zr 3.00", "guest_moves_Å": 2.9, "film's_largest_move_Å": 1.7, "lesser_sites_passed": 1}, {"top_eV": 4.77, "neighbours_at_the_top_Å": "O 1.96, O 2.05, O 2.27, O 2.41, O 2.51, Zr 3.06", "next_site_eV": 4.48, "neighbours_there_Å": "O 1.99, O 2.00, O 2.13, O 2.35, O 2.51", "guest_moves_Å": 0.9, "film's_largest_move_Å": 0.6}], "film's_bonds_changed_at_the_end": {"broken": {"Zr–O": 26}, "made": {"Zr–O": 27}}, "lasting_change_in_the_film_eV": 3.26}}, "cell 3": {"search": "12 paths that a learned potential proposed, 523 pulls and 14 bands met 290 sites and 93 converged saddles, in 25,218 force calls, of which the last 5,118 gained little or nothing. It had gone on from a lower site that was found after it first ended.", "barrier_eV": {"r²SCAN": 4.17, "r²SCAN+rVV10": 4.18, "PBEsol": 3.71, "HSE06": 4.12, "DD-PBE0": 4.12}, "r²SCAN": {"lowest_site": {"film's_bonds_changed": {"broken": {"Zr–O": 18}, "made": {"Zr–O": 19}}, "neighbours_Å": "O 1.96, O 2.04, O 2.05, O 2.34, Zr 3.04", "guest's_Bader_charge_e": 1.99, "cell's_moment_μB": 0, "highest_filled_level": {"over_the_film's_valence_edge_eV": 0.23, "share_on_the_guest": 0.23}, "film's_strain_energy_eV": 3.91, "atoms_within_3.6_Å_of_the_guest_xyz": "O 1.02 0.23 1.65; O 1.59 -0.97 -0.85; O -0.51 -1.80 0.84; O -1.69 0.68 1.47; O -0.17 0.19 -2.71; O 0.50 2.54 -0.85; Zr -1.28 1.90 -2.00; Zr 0.76 -1.85 -2.54; Zr -2.35 -1.26 1.94; Zr -0.23 1.41 2.98; O -2.93 0.69 -1.52; Zr 0.96 -2.07 2.72"}, "highest_top": {"distance_from_the_lowest_site_Å": 5.9, "film's_bonds_changed_since_then": {"broken": {"Zr–O": 1}, "made": {"Zr–O": 1}}, "neighbours_Å": "O 1.98, O 1.99, O 2.05, O 2.25, Zr 3.40", "guest's_Bader_charge_e": 1.87, "cell's_moment_μB": 0, "highest_filled_level": {"over_the_film's_valence_edge_eV": 0.53, "share_on_the_guest": 0.23}, "lowest_empty_level": {"over_the_film's_valence_edge_eV": 2.97, "share_on_the_guest": 0.25}, "film's_strain_energy_eV": 5.78, "atoms_within_3.6_Å_of_the_guest_xyz": "O -0.52 0.00 1.91; O -0.26 1.86 -0.65; O -1.65 -1.22 0.06; O 0.94 -2.04 0.14; O -0.29 -0.18 -2.88; Zr -0.58 -2.22 1.79; Zr 1.09 -1.71 -2.12; Zr 0.65 1.67 -2.51; O 2.18 0.03 -2.23; O 0.58 2.55 1.72; O -2.79 1.58 -0.15; O 3.13 0.02 0.81; Zr -3.01 0.39 1.45; Zr 2.45 2.11 1.04; Zr -1.28 3.19 0.58; O 1.33 -1.87 2.72; O -1.87 2.05 2.29"}, "hops": [{"top_eV": 1.34, "neighbours_at_the_top_Å": "O 1.96, O 2.08, O 2.10, O 2.39", "next_site_eV": 1.11, "neighbours_there_Å": "O 1.97, O 2.00, O 2.02, O 2.22, Zr 2.91", "guest_moves_Å": 1.6, "film's_largest_move_Å": 1.0}, {"top_eV": 2.45, "neighbours_at_the_top_Å": "O 1.99, O 2.00, O 2.00, Zr 2.97", "next_site_eV": 1.97, "neighbours_there_Å": "O 1.97, O 2.05, O 2.08, O 2.26, O 2.53, Zr 2.99", "guest_moves_Å": 2.5, "film's_largest_move_Å": 0.9, "lesser_sites_passed": 2}, {"top_eV": 3.0, "neighbours_at_the_top_Å": "O 1.99, O 2.02, O 2.09, O 2.59", "next_site_eV": 2.62, "neighbours_there_Å": "O 2.03, O 2.07, O 2.08, O 2.09, O 2.42", "guest_moves_Å": 1.5, "film's_largest_move_Å": 0.9}, {"top_eV": 4.17, "neighbours_at_the_top_Å": "O 1.98, O 1.99, O 2.05, O 2.25, Zr 3.40", "next_site_eV": 3.27, "neighbours_there_Å": "O 1.94, O 1.99, O 2.02, O 2.56, Zr 2.75", "guest_moves_Å": 1.8, "film's_largest_move_Å": 0.9}, {"top_eV": 3.82, "neighbours_at_the_top_Å": "O 2.01, O 2.02, O 2.09, O 2.10, O 2.55, Zr 2.75", "next_site_eV": 2.62, "neighbours_there_Å": "O 2.07, O 2.07, O 2.14, O 2.18, O 2.45, Zr 3.10", "guest_moves_Å": 1.2, "film's_largest_move_Å": 1.4, "lesser_sites_passed": 3}, {"top_eV": 3.84, "neighbours_at_the_top_Å": "O 1.96, O 2.00, O 2.01, Zr 3.46", "next_site_eV": 2.83, "neighbours_there_Å": "O 1.93, O 1.94, O 2.10", "guest_moves_Å": 2.8, "film's_largest_move_Å": 2.3, "lesser_sites_passed": 4}], "film's_bonds_changed_at_the_end": {"broken": {"Zr–O": 18}, "made": {"Zr–O": 19}}, "lasting_change_in_the_film_eV": 2.93}}}, "doubts": ["Some of these results are doubtful; see the notes after them."], "notes_on_the_results": {"doubts": ["In cell 2 the guest leaves the film damaged, so a lower way probably exists, which may be a collective one.", "In cell 3 the guest leaves the film damaged, so a lower way probably exists, which may be a collective one."]}, "run_times": ["further relaxations at one charge, in r²SCAN at the searches' cutoff, in our DFT code, 3 runs (109 atoms): 56 to 60 s each on one H100.", "a stretch of the search for hops, in r²SCAN at the searches' cutoff, in our DFT code, 10 runs (109 atoms): 319 to 1,273 s each on one H100.", "searches for saddles and their ends with a learned potential, and not DFT, 10 runs (109 atoms): 385 to 790 s each on one shared H100.", "saddles from proposed paths, in r²SCAN at the searches' cutoff, in our DFT code, 5 runs (109 atoms): 74 to 194 s each on one H100.", "bands that could complete a lower chain, in r²SCAN at the searches' cutoff, in our DFT code, 3 runs (109 atoms): 26 to 66 s each on one H100.", "single points in r²SCAN, with the search for lower states, in our DFT code, 13 runs (108 to 109 atoms): 182 to 731 s each on 8 vCPUs (AMD EPYC 9755, AMD EPYC 9845).", "single points in r²SCAN, then r²SCAN+rVV10, then PBEsol, with the search for lower states, in our DFT code, 8 runs (109 atoms): 151 to 367 s each on 8 vCPUs (AMD EPYC 9755).", "single points in HSE06, then DD-PBE0, with the search for lower states, in our DFT code, 8 runs (109 atoms): 15 to 24 s each on one H100.", "relaxations of the film with the guest taken out, in r²SCAN at the searches' cutoff, in our DFT code, 5 runs (108 atoms): 222 to 518 s each on 4 vCPUs (AMD EPYC 9755)."]}